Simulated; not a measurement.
{"formula": "C26H30N8O6S2", "space_group": "P-1", "property": "orbital make-up of the electronic states", "method": {"name": "r²SCAN+rVV10, with Löwdin's projections of the states", "program": "our DFT code", "known_error": "In our tests on 61 crystals, our DFT code and VASP agreed within 0.05 eV on a centre and 1 point on a share nine times in ten, but another choice of orbitals often changes a share by 10 to 60% of itself, and typically moves a centre by 0.1 eV, or by 0.3 for an early metal's d and 0.7 for a metal's p."}, "notes": ["Our DFT code projects the states on free atoms' orbitals, made orthogonal by Löwdin's method, and our own script averages over energy, so counts and shares are approximate.", "A shell's centre is the mean energy of the middle 80% of its filled states, over all its element's atoms, and its marks are the means around their 10% and 90% points. Its count includes its share of the bonds, so a formally empty shell has one too.", "Energies are from the valence-band top, and states are counted down to −12 eV. A shell may have gaps between its marks, so its centre is a mean and needn't be a level. Weight in a distant band can pull a mark far out, and the centre too.", "The shares of the highest filled and the lowest empty state are means over any states that are degenerate with them. Those within 0.3 eV can differ, since a flatter band nearby can outweigh that state.", "The rest of the states lies in shells that aren't named, such as most elements' outer s, or in no orbital, as between the atoms.", "The remaining notes are on the crystal's structure and ground state.", "In a crystal of molecules, the gap in r²SCAN+rVV10 was typically 35 to 45% narrower than by G₀W₀ in our tests."], "caution": "Some of these results are doubtful; see the notes after them.", "structure": {"cell": {"a": 6.063, "b": 7.168, "c": 15.675, "alpha": 93.27, "beta": 95.19, "gamma": 95.9}, "sites": [["C", "2i", 0.0053, 0.0654, 0.1976], ["C", "2i", 0.0407, 0.9713, 0.9586], ["C", "2i", 0.0574, 0.7548, 0.5822], ["C", "2i", 0.0808, 0.0085, 0.1203], ["C", "2i", 0.159, 0.5781, 0.2141], ["C", "2i", 0.1956, 0.8571, 0.8013], ["C", "2i", 0.1875, 0.517, 0.1305], ["C", "2i", 0.2435, 0.8943, 0.9559], ["C", "2i", 0.3199, 0.8386, 0.8786], ["C", "2i", 0.3377, 0.6767, 0.2649], ["C", "2i", 0.3939, 0.5549, 0.0985], ["C", "2i", 0.4264, 0.3454, 0.8496], ["C", "2i", 0.4546, 0.2858, 0.7664], ["H", "2i", -0.0007, 0.5506, 0.2394], ["H", "2i", 0.0552, 0.0385, 0.5816], ["H", "2i", 0.0511, 0.4401, 0.0892], ["H", "2i", 0.1055, 0.049, 0.257], ["H", "2i", 0.1118, 0.4812, 0.5895], ["H", "2i", 0.2373, 0.9478, 0.1224], ["H", "2i", 0.24, 0.4103, 0.4202], ["H", "2i", 0.2509, 0.1678, 0.4051], ["H", "2i", 0.2565, 0.8128, 0.7413], ["H", "2i", 0.3178, 0.9614, 0.5884], ["H", "2i", 0.2684, 0.3144, 0.8758], ["H", "2i", 0.3283, 0.6265, 0.5551], ["H", "2i", 0.3452, 0.8775, 0.0146], ["H", "2i", 0.317, 0.2084, 0.7259], ["H", "2i", 0.4782, 0.781, 0.8788], ["O", "2i", 0.0672, 0.733, 0.381], ["O", "2i", 0.3924, 0.96, 0.3778], ["O", "2i", 0.4376, 0.6496, 0.4282], ["N", "2i", 0.1496, 0.9299, 0.5772], ["N", "2i", 0.1601, 0.2783, 0.4119], ["N", "2i", 0.1846, 0.6132, 0.5833], ["N", "2i", 0.405, 0.4864, 0.0131], ["S", "2i", 0.3061, 0.7602, 0.3711]], "relaxed_in": "r²SCAN+rVV10", "starting_structure": "a measured one from the Crystallography Open Database"}, "values": {"filled_shells": {"C 2p": {"electrons_per_atom": 2.8, "centre_eV": -4.75, "lower_mark_eV": -9.5, "upper_mark_eV": -1.0}, "H 1s": {"electrons_per_atom": 0.6, "centre_eV": -6.6, "lower_mark_eV": -10.3, "upper_mark_eV": -3.1}, "O 2p": {"electrons_per_atom": 4.9, "centre_eV": -3.73, "lower_mark_eV": -7.5, "upper_mark_eV": -1.6}, "N 2p": {"electrons_per_atom": 3.9, "centre_eV": -5.47, "lower_mark_eV": -10.1, "upper_mark_eV": -1.1}, "S 3p": {"electrons_per_atom": 1.4, "centre_eV": -7.11, "lower_mark_eV": -9.8, "upper_mark_eV": -4.9}}, "shares_within_0.3_eV_of_the_valence_band_top_percent": {"C 2p": 55, "N 2p": 34, "H 1s": 1, "the rest": 10}, "shares_within_0.3_eV_of_the_conduction_band_bottom_percent": {"C 2p": 49, "N 2p": 45, "O 2p": 3, "S 3p": 1, "the rest": 3}, "shares_of_the_highest_filled_state_percent": {"C 2p": 99, "N 2p": 1, "the rest": 1}, "shares_of_the_lowest_empty_state_percent": {"C 2p": 49, "N 2p": 45, "O 2p": 3, "S 3p": 1, "the rest": 3}}, "ground_state": {"method": "r²SCAN+rVV10", "program": "our DFT code", "energy_above_hull_meV_per_atom": 179, "magnetic_order": "none"}, "notes_on_the_results": {"notes": ["What a shell has below the lowest energy that is counted, as in the 2s bands of N, O and F, is left out, so its count can be short. That limit may run through a band here, so the marks and centres of H 1s and N 2p may depend on it."]}, "run_times": {"this_property": ["Our DFT code, r²SCAN+rVV10 single point with density of states (72 atoms, 48 k-points, 288-point k-mesh for the density of states): 8.1 min on 16 vCPUs (AMD EPYC)."]}}